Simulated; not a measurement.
{"material": "amorphous Hf₆₅Al₂₈Zr₇ oxide", "family": "amorphous high-κ oxides", "design": {"base": "Hf", "second": "Zr", "second_percent": 7, "third": "Al", "third_percent": 28, "fourth": null, "fourth_percent": 0, "nitrogen": 0}, "nominal_atomic_percent": {"Al": 9.79, "Hf": 22.73, "O": 65.03, "Zr": 2.45}, "method": "The learned potential PET-MAD-S 1.6 cooled 6 melts of about 102 atoms (starting temperature 4200 to 4400 K) at 93 to 97 K/ps, with its pressure corrected to DFT's, to 45% of their starting temperature, and then to 300 K in a few ps. r²SCAN+rVV10 then relaxed each glass's atoms and volume at 0 K. Springs kept the hot anions from pairing. So fast a quench leaves more disorder than a real glass has, and the composition may really crystallise or unmix. VASP then calculated the cells in r²SCAN+rVV10 at one k-point, without spin. A cell counts as relaxed if no force is over 0.15 eV/Å. A learned potential proposes how the ions follow a strain or a field, and directions in which it slides are pinned. That can leave one cell's modulus a fifth too high. The moduli are Voigt's averages, an upper bound. Neighbours are counted within 1.32 times the cation's usual distance to its three nearest anions, and their means are over the cations. The mean bond length averages each kind of bond's median. The formation energy is from the elements' crystals and molecules, whose runs had their own cutoff and k-meshes, with no correction. The electrons' responses are plain r²SCAN's. The spectrum is of independent electrons on a finer mesh, with the empty bands raised by HSE06's shift. Tauc's line is fitted where α is 30,000 to 200,000 per cm, and no gap is given where it ends well below the cells' lowest transitions. The index is at 633 nm, from ε∞ in a finite field, with that spectrum's dispersion.", "check_against_measurements": {"summary": "Against measurements on dense films and bulk glasses of oxides and oxynitrides, this method's mean error, and its root-mean-square error in a change, were: density 1% low and 5% (45 cases); Young's modulus 18% low and 21% (29 cases); index 1% high and 3% (34 cases); dielectric constant κ 3% low and 37% (76 cases); Tauc gap 13% low and 23% (31 cases, and 1 with no value). Over amorphous materials of all sorts, they were 1% high and 2% for 50 bond lengths, and 1% high and 13% for 53 coordination numbers. No formation energy or thermal conductivity was compared.", "properties": {"density": {"bar": "met", "least_change_taken_as_resolved": "12%"}, "Young's modulus": {"bar": "missed, with an error in a change of 21% (23% among films), against a bar of 11% and 64% for predicting no change", "least_change_taken_as_resolved": "26%"}, "refractive index": {"bar": "missed, with an error in a change of 4.1% among films, against a bar of 3.5% and 19% for predicting no change", "least_change_taken_as_resolved": "7%"}, "dielectric constant κ": {"bar": "missed, with an error in a change of 37% (45% among films), against a bar of 15% and 90% for predicting no change", "least_change_taken_as_resolved": "57%"}, "Tauc gap": {"bar": "missed, with an error in a change of 23%, against a bar of 9% and 39% for predicting no change", "least_change_taken_as_resolved": "26%"}, "mean bond length": {"bar": "missed, with an error in a change of 2.7% among films, against a bar of 2% and 22% for predicting no change", "least_change_taken_as_resolved": "4%"}, "mean coordination number": {"bar": "missed, with an error in a change of 13% (15% among films), against a bar of 10% and 69% for predicting no change", "least_change_taken_as_resolved": "17%"}}}, "density_g_per_cm3": {"mean": 7.755, "standard_error": 0.051, "cells": 6}, "youngs_modulus_gpa": {"mean": 150.59, "standard_error": 1.756, "cells": 6}, "refractive_index": {"mean": 2.007, "standard_error": 0.008, "cells": 4}, "static_dielectric_constant": {"mean": 17.546, "standard_error": 0.756, "cells": 4}, "tauc_gap_ev": {"mean": 5.529, "standard_error": 0.046, "cells": 4}, "mean_coordination": {"mean": 5.925, "standard_error": 0.044, "cells": 6}, "mean_bond_length_angstrom": {"mean": 2.043, "standard_error": 0.004, "cells": 6}, "formation_energy_ev_per_atom": {"mean": -3.584, "standard_error": 0.005, "cells": 6}, "reuss_lower_bound_on_youngs_modulus_gpa": 135.801, "neighbours": {"Al": {"O": {"number": 4.667, "median_distance_angstrom": 1.81}}, "Hf": {"O": {"number": 6.413, "median_distance_angstrom": 2.107}}, "O": {"Al": {"number": 0.707, "median_distance_angstrom": 1.81}, "Hf": {"number": 2.235, "median_distance_angstrom": 2.107}, "Zr": {"number": 0.245, "median_distance_angstrom": 2.138}}, "Zr": {"O": {"number": 6.467, "median_distance_angstrom": 2.138}}}, "spectrum": {"note": "Near and below the gap it includes the defect states that so fast a quench leaves.", "photon_energy_ev": [4.5, 5.0, 5.5, 6.0, 6.5, 7.0, 7.5, 8.0, 8.5], "epsilon_2": [0.0, 0.002, 0.034, 0.294, 1.047, 2.273, 3.517, 4.388, 4.742]}, "notes_on_the_results": {"remarks": ["HSE06's highest filled and lowest empty levels at Γ, which may be a defect's, lie 5.46, 5.33, 5.45, 5.02 eV apart in the cells. It puts the six levels on each side of the gap 1.14 eV further apart, on average, than r²SCAN does.", "Tauc's line is fitted to the cells' mean r²SCAN spectrum of independent electrons, raised by that much, where α is 30,000 to 200,000 cm⁻¹. α first reaches 10,000 cm⁻¹ at 5.75 eV and 100,000 cm⁻¹ at 6.40 eV.", "The cells' own indices are 2.025, 1.997, 1.993, 2.014, and those cells' mean density is 7.772 g/cm³."]}, "run_times": ["melt and quench on the learned potential PET-MAD-S 1.6 (with VASP's single points, to correct its pressure), 6 runs (100 to 103 atoms): 4,215 to 7,000 s each on 4 vCPUs (AMD EPYC, Intel Xeon).", "r²SCAN+rVV10 relaxation in VASP, 6 runs (100 to 103 atoms): 258 to 512 s each on 16 vCPUs (AMD EPYC, Intel Xeon).", "r²SCAN response to a field in VASP, 4 runs (100 to 103 atoms): 1,171 to 2,415 s each on 16 vCPUs (AMD EPYC).", "r²SCAN+rVV10 force constants in VASP, 4 runs (100 to 103 atoms): 611 to 1,285 s each on 16 vCPUs (AMD EPYC, Intel Xeon).", "r²SCAN+rVV10 elastic constants in VASP, 6 runs (100 to 103 atoms): 787 to 1,436 s each on 16 vCPUs (AMD EPYC, Intel Xeon).", "HSE06 levels in VASP, 4 runs (100 to 103 atoms): 172 to 316 s each on 16 vCPUs (AMD EPYC, Intel Xeon).", "r²SCAN optical spectrum in VASP, 4 runs (100 to 103 atoms): 576 to 942 s each on 16 vCPUs (AMD EPYC, Intel Xeon)."]}